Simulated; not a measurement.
{"formula": "Hf4Zn3Al", "space_group": "Pmm2", "property": "optical response and colour of a metal", "method": {"name": "r²SCAN", "program": "dft", "known_error": "In our tests on 21 metals, its reflectance near 633 nm missed the measured one by 4 percentage points in the median, but by 19 to 28 in copper, TiN and AuAl₂, and in an earlier test by 38 in VN."}, "notes": ["The spectrum is that of independent particles, without local fields or spin–orbit coupling. The free electrons' damping isn't calculated, but taken as 0.1 eV. The transitions between bands are smeared by 0.1 eV, and their lifetimes, which would smooth peaks and dips, are left out.", "A reflectance is a flat surface's at normal incidence, and the colour is that of its mirror reflection in daylight. They and ε are means over polarisations. The film is free-standing and has that mean ε, and the sunlight is AM1.5G. The sphere is far smaller than the wavelength, and a value for a range is a mean over photon energy. The dip is the lowest clear local minimum from 390 to 750 nm, and its place is only rough.", "The lowest plasmon is taken as the first energy at which ε₁ rises through zero with an ε₂ under 2, or under 5 if that zero is sharp. The strongest peak of energy loss can lie far higher. Over 8 eV ε₁ often grazes zero, so the plasmon can be many eV wide, and another zero could have counted. Its energy hasn't been tested against measurement."], "structure": {"cell": {"a": 3.293, "b": 4.125, "c": 10.782}, "sites": [["Hf", "1a", 0, 0, 0], ["Hf", "1b", 0, 0.5, 0.3365], ["Hf", "1c", 0.5, 0, 0.5059], ["Hf", "1d", 0.5, 0.5, 0.8322], ["Zn", "1a", 0, 0, 0.7358], ["Zn", "1b", 0, 0.5, 0.6006], ["Zn", "1c", 0.5, 0, 0.2391], ["Al", "1d", 0.5, 0.5, 0.1029]], "relaxed_in": "r²SCAN", "starting_structure": "a calculated one from the Alexandria database"}, "values": {"unscreened_plasma_energy_of_free_electrons_eV": 4.32, "least_unscreened_plasma_energy_over_polarisations_eV": 2.73, "polarisation_of_plasmon_and_onset": "along a", "lowest_plasmon_eV": 16.49, "interband_onset_eV": null, "reflectance_percent": {"450 nm": 39, "550 nm": 43, "633 nm": 47, "650 nm": 48}, "permittivity_at_633_nm": {"ε1": 0.0, "ε2": 12}, "dip_in_reflectance": {"wavelength_nm": 400, "reflectance_percent": 35}, "interband_ε2": {"0.5 eV": 52, "0.75 eV": 30, "1 eV": 22, "1.25 eV": 18, "1.5 eV": 15, "2 eV": 12, "3 eV": 8.9, "5 eV": 11}, "colour_CIELAB": {"L*": 72, "a*": 2, "b*": 5, "C*": 5}, "sunlight_absorbed_by_an_opaque_piece_percent": 46, "daylight_through_a_10_nm_film_percent": 37, "width_of_hyperbolic_range_eV": 0.0, "absorption_of_a_small_sphere_in_water_um2_per_um3": {"400 to 700 nm": 20, "700 to 1350 nm": 7.2}, "mean_interband_ε2_from_800_to_2500_nm": 25}, "ground_state": {"method": "r²SCAN", "program": "dft", "energy_above_hull_meV_per_atom": 29, "magnetic_order": "none"}, "notes_on_the_results": {"notes": ["The free electrons' plasma energy is 4.32 eV (5.8 along a, 3.8 along b and 2.7 along c). The plasmon is given for light polarised along a, where the crystal conducts best. That polarisation's ε₁ first rises through zero at 2.88 eV, but with an ε₂ of 7.8 that is too damped to count as a plasmon. The lowest zero that is sharp, or has little loss, is the plasmon at 16.49 eV.", "Up to 8 eV, the mean ε₂ of the transitions between bands has a local peak of 12 at 4.4 eV. For light polarised along a, the ε₂ of the transitions between bands is already over 1 at 0.3 eV, the lowest energy that is looked at, so no onset is given. A clear window, in which it stays under 1 just above the plasmon, is looked for only where the plasmon lies under 5 eV.", "At 633 nm, by axis, ε is −3.5 + 10i along a, 2.3 + 16i along b and 1.2 + 11i along c. Depending on the polarisation, it reflects 51% along a, 48% along b and 42% along c, a contrast of 9 points.", "The absorption of a small sphere of it in water has no strong, clear peak between 0.5 and 5 eV, but rises to 45 μm² per μm³ by 5 eV. The sphere's plasmon needs ε₁ near −3.5 and a small ε₂.", "From 1.30 eV to 2.88 eV, ε₁ is negative for one polarisation and positive for another, and that is the widest of several such stretches. But to count as hyperbolic it has to be larger in size than ε₂ in both, and no such range is 0.05 eV wide. Within that stretch it comes nearest at 1.48 eV, where ε is −14 + 14i along a, 5.5 + 16i along b and −3.4 + 17i along c."]}, "run_times": {"this_property": ["r²SCAN single point with independent-particle optics (8 atoms, 420 k-points, 210-point k-mesh for the optics, 139 bands, k·p interpolation between the k-points): 2.3 min on 4 vCPUs (AMD EPYC)."]}}